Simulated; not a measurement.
{"formula": "CaAl2GeO6", "space_group": "C2/c", "property": "spin–orbit splittings at the band edges", "method": {"name": "r²SCAN with spin–orbit coupling", "program": "dft", "known_error": "In our tests on 11 semiconductors with no atom heavier than tellurium, r²SCAN's split-off energies were typically 5% under the measured ones (in Carrier and Wei, arXiv:cond-mat/0403409), while its gaps are usually too narrow, and its spin splittings have had only one test against measurement (Sakano et al., arXiv:1205.3005)."}, "notes": ["The bands, and so the gap, were made self-consistent with spin–orbit coupling, with no atom moved.", "The crystal has an inversion, which with time reversal keeps every level twofold, so no band's spins are split.", "The remaining notes are on the crystal's structure and ground state.", "The gap in r²SCAN is typically 20 to 30% too narrow, by our tests."], "structure": {"cell": {"a": 8.641, "b": 10.691, "c": 5.872, "beta": 115.61}, "sites": [["Ca", "4e", 0, 0.1047, 0.25], ["Al", "8f", 0.1291, 0.4246, 0.1658], ["Ge", "4e", 0, 0.8055, 0.25], ["O", "8f", 0.0959, 0.2655, 0.0454], ["O", "8f", 0.1204, 0.4479, 0.4639], ["O", "8f", 0.1333, 0.0856, 0.6925]], "relaxed_in": "r²SCAN", "starting_structure": "a calculated one from the Alexandria database"}, "values": {"r²SCAN_gap_without_the_coupling_eV": 4.12, "r²SCAN_gap_with_the_coupling_eV": 4.12, "valence_top_at": "Γ", "conduction_bottom_at": "Γ", "valence_spin_splitting_meV": 0, "valence_spin_splitting_coefficient_α_eV_Å": 0, "conduction_spin_splitting_meV": 0, "conduction_spin_splitting_coefficient_α_eV_Å": 0}, "ground_state": {"method": "r²SCAN", "program": "dft", "energy_above_hull_meV_per_atom": 84, "magnetic_order": "none"}, "notes_on_the_results": {"notes": ["Without the coupling, neither edge is a threefold level that lies clear of the other bands, so no split-off energy is given."]}, "run_times": {"this_property": ["r²SCAN+SOC single point with band energies (20 atoms, 36 k-points, with a search for the band edges over many further k-points): 12 s on 16 vCPUs (AMD EPYC)."]}}